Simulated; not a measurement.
{"formula": "CaCu3Fe2Sb2O12", "space_group": "Pn-3", "property": "electronic permittivity and Born charges", "method": {"name": "HSE06 perturbation theory, with the ions held, on the structure from r²SCAN+U (U = 2.5 eV on Fe), in its magnetic order", "program": "dft", "known_error": "In our tests of HSE06 on 15 magnetic insulators, beside four in which it gave no value or didn't finish, the electronic permittivity was typically 6% from the measured one, and no crystal's mean error was much over 10%, except in two compounds of Eu, whose values were 20 and 51% too high."}, "notes": ["The indices and the reflectance, at normal incidence, hold well below the gap and above the vibrations, and the polarisability is by Clausius and Mossotti's relation.", "Tensors have x along a and y in the plane of a and b, and a Born tensor is that of the atom at its site's listed position, with a row for each direction of the field.", "The structure's stability wasn't tested in HSE06.", "The values leave out spin–orbit coupling.", "The remaining notes are on the crystal's structure and ground state.", "r²SCAN binds monovalent Cu in oxides too weakly against divalent Cu and the metal, by about 0.1 eV for each Cu atom in our test against measurement. So it makes Cu₂O unstable against CuO and Cu, though the real one is stable.", "r²SCAN+U can choose the wrong magnetic order, or give one to a crystal that really has none."], "caution": "The crystal's structure or ground state is in some doubt; see the notes after the results.", "structure": {"origin_choice": 2, "cell": {"a": 7.506}, "sites": [["Ca", "2a", 0.25, 0.25, 0.25], ["Cu", "6d", 0.25, 0.75, 0.75], ["Fe", "4b", 0, 0, 0], ["Sb", "4c", 0.5, 0.5, 0.5], ["O", "24h", 0.0554, 0.5753, 0.7524]], "relaxed_in": "r²SCAN+U (U = 2.5 eV on Fe)", "starting_structure": "a calculated one from the Materials Project"}, "values": {"electronic_permittivity": 4.82, "refractive_index": 2.2, "principal_refractive_indices": [2.196, 2.196, 2.196], "birefringence": 0.0, "reflectance_below_the_gap": 0.14, "electronic_polarisability_Å3_per_formula_unit": 28.3, "electronic_permittivity_tensor": [[4.82, 0, 0], [0, 4.82, 0], [0, 0, 4.82]], "born_charges_e": [{"site": "Ca", "mean": 2.51}, {"site": "Cu", "mean": 2.08, "tensor": [[2.62, 0, 0], [0, 2.32, 0], [0, 0, 1.29]]}, {"site": "Fe", "mean": 4.16, "tensor": [[4.16, -0.13, 0.14], [0.14, 4.16, -0.13], [-0.13, 0.14, 4.16]]}, {"site": "Sb", "mean": 5.22, "tensor": [[5.22, -0.17, 0.14], [0.14, 5.22, -0.17], [-0.17, 0.14, 5.22]]}, {"site": "O", "mean": -2.29, "tensor": [[-1.92, -0.35, -0.01], [-0.23, -1.87, -0.04], [0.01, -0.03, -3.09]]}]}, "ground_state": {"method": "r²SCAN+U", "program": "dft", "energy_above_hull_meV_per_atom": 21, "magnetic_order": "ferrimagnetic"}, "notes_on_the_results": {"notes": ["The remaining notes are on the crystal's structure and ground state.", "The crystal has moments on Cu, which has no U, and in our tests on such compounds the gap in r²SCAN+U was typically a third of HSE06's."]}, "run_times": {"this_property": ["HSE06 single point (40 atoms, 3×3×3 k-mesh, spin-polarised): 59 s on 16 vCPUs (AMD EPYC).", "HSE06 DFPT permittivity and Born charges with their ground state (40 atoms, 3×3×3 k-mesh, further k-points of its own for the field's response, spin-polarised): 8.4 min on 32 vCPUs (AMD EPYC).", "Together these used 4.7 vCPU-hours."]}}